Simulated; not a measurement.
{"formula": "La3Pd5Si", "space_group": "Imma", "property": "electron–phonon coupling and superconductivity", "method": {"name": "An attempt at harmonic phonons and their coupling to the electrons by linear response in r²SCAN, without spin–orbit coupling", "program": "dft", "known_error": "In our tests, several metals that have been made had an imaginary phonon in PBEsol, and of the 48 that didn't, three had one in r²SCAN."}, "values": {"electron_phonon_coupling_lambda": null, "superconducting_temperature_K": null}, "structure": {"cell": {"a": 7.476, "b": 13.204, "c": 7.683}, "sites": [["La", "4e", 0, 0.25, 0.6321], ["La", "8h", 0, 0.0489, 0.2693], ["Pd", "4c", 0.25, 0.25, 0.25], ["Pd", "16j", 0.1975, 0.1082, 0.9373], ["Si", "4e", 0, 0.25, 0.0378]], "relaxed_in": "r²SCAN", "starting_structure": "a calculated one from the Materials Project"}, "ground_state": {"method": "r²SCAN", "program": "dft", "energy_above_hull_meV_per_atom": 0, "magnetic_order": "none"}, "notes_on_the_results": {"notes": ["No value is given. In r²SCAN it has an imaginary harmonic phonon, of 1.9i meV at q = (0, 0.5, 0.5) in the reciprocal axes of the cell that is given, which is small enough to be an error of the meshes or the functional. In that phonon, Pd has 90% of the atoms' mean square displacement. That displacement is 62% along a and 36% along c. Of the mean square motion between Pd and its nearest neighbours (Si), 1% is along the bonds and the rest across them. The interpolated phonons have a larger imaginary one, of 2.5i meV, which may be a real instability or the interpolation's fault. There were 2 runs, in which the phonons' mesh, the k-points and the Fermi surface's mesh stood for supercells of the following widths. At 13, 40 and 79 Å, a calculated phonon was imaginary, at 1.7i meV. At 15, 30 and 105 Å, a calculated phonon was imaginary, at 1.9i meV. No larger mesh was tried, by our limits on a calculation's memory and time."]}, "run_times": {"this_property": ["r²SCAN single point (18 atoms, 3×3×3 k-mesh): 15 s on 4 vCPUs (AMD EPYC).", "r²SCAN single point (18 atoms, 245 k-points): 19 s on 16 vCPUs (AMD EPYC).", "r²SCAN relaxation (18 atoms, 5×5×5 k-mesh, 2 steps): 13 s on 16 vCPUs (AMD EPYC).", "r²SCAN DFPT electron–phonon coupling with its ground state, Boltzmann resistivity and Eliashberg equations, completed despite an imaginary phonon, 2 runs (18 atoms): 25 min (4×4×4 k-mesh, 2×2×2 q-mesh, 14×14×14 fine k- and q-mesh) and 4.0 h (243 k-points, 9-point q-mesh, 1,944-point fine k- and q-mesh) on 60 vCPUs (Intel Xeon).", "Together these used 263 vCPU-hours."]}}